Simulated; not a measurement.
{"formula": "MgIn2S4", "space_group": "I-42m", "property": "lattice thermal conductivity", "of": {"temperature_K": 600}, "method": {"name": "the phonons' Boltzmann equation with three-phonon, four-phonon and isotope scattering, and wave-like tunnelling between branches, on forces from r²SCAN+rVV10", "program": "The DFT code, phono3py 4.13 and FourPhonon 1.3, with our own scripts for the force constants", "known_error": "In our test of r²SCAN near 300 K on 44 crystals that are bonded in three dimensions, it lay typically 13% above single crystals' measured values and 50% above polycrystals', and one in ten was off by a factor of 2."}, "notes": ["The crystal is taken as perfectly ordered, and any mixing of its elements on one kind of site, as in a solid solution, would usually lower the conductivity, and greatly if their masses differ widely.", "The conductivity is a mean over directions, for the perfect lattice as it is at 0 K, whether or not that survives to this temperature.", "The force constants were fitted to the forces in 148 randomly displaced supercells, with Born charges found by perturbation theory with r²SCAN.", "The strongest bonds set the cubic forces' share, which says little of a loosely held atom.", "The carriers' medians are weighted by the heat that each mode carries, and that of the free path needn't be the product of the other two. These medians follow whichever modes still carry the heat, so more scattering can raise them.", "Branches are counted from the lowest at each wavevector.", "The phonons' mesh has 1,690 wavevectors, and a listed mode's share of the heat is that of all its equivalent wavevectors together. The modes nearest Γ also stand for the longer waves that the mesh misses, so their shares, and those of the lowest frequencies, depend on the mesh. The four-phonon rates are sampled at random, so the lifetime and share of a mode that is scattered mostly that way can be far off.", "Tunnelling between branches is in the conductivity, and is left out of the shares of the heat and of the medians.", "Wavevectors q are in the reciprocal axes of the conventional cell.", "The remaining notes are on the crystal's structure and ground state.", "The gap in r²SCAN+rVV10 is typically 20 to 30% too narrow, by our tests."], "values": {"conductivity_W_per_m_K": 3.6, "conductivity_by_axis_W_per_m_K": {"a": 4.0, "b": 4.0, "c": 2.7}, "isotopically_pure_conductivity_W_per_m_K": 3.6, "conductivity_in_100_nm_grains_W_per_m_K": 2.4, "conductivity_by_axis_within_one_100_nm_grain_W_per_m_K": {"a": 2.8, "b": 2.8, "c": 1.7}, "frequency_below_which_heat_is_carried_in_100_nm_grains_cm-1": {"50%": 51, "90%": 84}, "percent_of_heat_by_the_lowest_three_branches_in_100_nm_grains": 74, "lattice_thermal_diffusivity_mm2_per_s": 2.2, "isochoric_heat_capacity_MJ_per_m3_K": 1.62, "heat_carriers": {"median_free_path_nm": 34, "median_speed_km_per_s": 2.2, "median_lifetime_ps": 12, "percent_of_heat_capacity_that_carries_half_the_heat": 1.3}, "frequency_below_which_heat_is_carried_cm-1": {"50%": 42, "90%": 80}, "percent_of_heat_by_frequency_cm-1": {"0 to 20": 16, "20 to 30": 17, "30 to 40": 12, "40 to 50": 15, "50 to 60": 12, "60 to 70": 9, "70 to 80": 8, "80 to 90": 5, "90 to 100": 2, "over 100": 4}, "percent_of_heat_by_branch": {"1": 25, "2": 30, "3": 27, "4": 12, "5": 2, "6": 1, "7 to 21": 4}, "modes_that_carry_the_most_heat": [{"branch": 3, "at": "q = (1/13, 0, 0)", "equivalent_wavevectors": 4, "frequency_cm-1": 17, "speed_km_per_s": 3.7, "lifetime_ps": 91, "percent_of_heat": 3.4}, {"branch": 3, "at": "q = (1/13, 0, 1/5)", "equivalent_wavevectors": 8, "frequency_cm-1": 30, "speed_km_per_s": 3.8, "lifetime_ps": 35, "percent_of_heat": 2.8}, {"branch": 1, "at": "q = (1/13, 0, 0)", "equivalent_wavevectors": 4, "frequency_cm-1": 11, "speed_km_per_s": 2.5, "lifetime_ps": 150, "percent_of_heat": 2.5}, {"branch": 2, "at": "q = (1/13, 0, 0)", "equivalent_wavevectors": 4, "frequency_cm-1": 14, "speed_km_per_s": 2.8, "lifetime_ps": 110, "percent_of_heat": 2.4}, {"branch": 2, "at": "q = (1/13, 0, 1/5)", "equivalent_wavevectors": 8, "frequency_cm-1": 22, "speed_km_per_s": 3.0, "lifetime_ps": 39, "percent_of_heat": 1.9}, {"branch": 3, "at": "q = (0, 0, 1/5)", "equivalent_wavevectors": 2, "frequency_cm-1": 22, "speed_km_per_s": 3.6, "lifetime_ps": 75, "percent_of_heat": 1.8}, {"branch": 3, "at": "q = (1/13, 1/13, 0)", "equivalent_wavevectors": 4, "frequency_cm-1": 30, "speed_km_per_s": 4.4, "lifetime_ps": 38, "percent_of_heat": 1.8}, {"branch": 3, "at": "q = (1/13, 1/13, 1/5)", "equivalent_wavevectors": 8, "frequency_cm-1": 40, "speed_km_per_s": 4.3, "lifetime_ps": 19, "percent_of_heat": 1.7}], "heat_capacity_weighted_anharmonic_linewidth_percent_of_frequency": 3.1, "cubic_forces_at_classical_thermal_displacements_percent_of_harmonic": 28, "four_phonon_percent_of_heat_carrying_phonons_scattering": 19, "tunnelling_percent_of_conductivity": 4}, "structure": {"cell": {"a": 5.543, "c": 11.323}, "sites": [["Mg", "2a", 0, 0, 0], ["In", "4d", 0, 0.5, 0.25], ["S", "8i", 0.2378, 0.2378, 0.3831]], "relaxed_in": "r²SCAN+rVV10", "starting_structure": "a calculated one from the Alexandria database"}, "ground_state": {"method": "r²SCAN+rVV10", "program": "dft", "energy_above_hull_meV_per_atom": 60, "magnetic_order": "none"}, "notes_on_the_results": {"notes": ["The conductivity would be 24% higher without four-phonon scattering, and 2% lower in the relaxation-time approximation.", "Our own correction for the longest sound waves, which phono3py's mesh samples poorly, gives 9% of the conductivity.", "The grains' walls are taken to scatter every phonon. The conductivity in grains includes 0.15 W/(m K) of tunnelling, which was calculated again with the walls' scattering added to the modes' widths. The values by axis within one grain include tunnelling.", "Tunnelling isn't calculated again for the mean values without four-phonon scattering and with one isotope of each element, but is held at 0.15 W/(m K).", "By the fitted force constants, the lowest optical mode at Γ is 77 cm⁻¹, moving the atoms mostly along c, with 87% of its kinetic energy on In and 13% on S; and the lowest mode of the waves that double the cell, at q = (1/2, 1/2, 0), is 41 cm⁻¹, with 60% of its kinetic energy on In, 30% on S and 10% on Mg. A mode can be low because its atoms are heavy, so these shares needn't show which atom is held most loosely.", "A separate calculation of its harmonic spectrum, by frozen waves, found no imaginary mode at its own wavevectors.", "The remaining notes are on the crystal's structure and ground state.", "The crystal lies 60 meV per atom above another structure of this formula, one from the Materials Project in space group Fd-3m."]}, "run_times": {"this_property": ["Drawing of randomly displaced supercells: 1 s on 4 vCPUs (AMD EPYC).", "r²SCAN+rVV10 single point, 132 runs: from 4 s (21 atoms, 18 k-points) to 31 s (35 atoms, 12 k-points) on 16 vCPUs, summing to 23 min.", "r²SCAN+rVV10 single point, 20 runs: from 15 s (21 atoms, 12 k-points) to 30 s (28 atoms, 9 k-points) on 4 vCPUs (Intel Xeon), summing to 7.0 min.", "r²SCAN DFPT permittivity and Born charges with their ground state (7 atoms, 5×5×5 k-mesh, further k-points of its own for the field's response): 21 s on 16 vCPUs (Intel Xeon).", "phono3py and FourPhonon, phonon Boltzmann transport with three-phonon scattering and randomly sampled four-phonon processes, after a fit of force constants to given forces (7 atoms, 1,690 three-phonon q-points): 3.9 min on 16 vCPUs (AMD EPYC).", "Together these used 7.7 vCPU-hours."]}}